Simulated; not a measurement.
{"fragment": "MoO2Br", "formula": "MoO2Br", "face": "Mo(111)", "about": "Part of a network of reactions for the thermal atomic layer deposition of Mo on itself. The slab was cut from the crystal at rev-vdW-DF2's lattice (a = 3.149 Å), and is 9.7 Å thick, with its lowest 50% of atoms held. In rev-vdW-DF2 its surface energy is 8% above that of the lowest face that was tried, (110). In rev-vdW-DF2's tests of this slab with Cl, CO and an adatom, a finer k-mesh than the energies' moved an energy of adsorption by up to 0.03 eV (1.5%), a wider cell (where the site was the same) by 0.010 eV (0.6%), and more held layers by 0.06 eV (3.7%), where the percentages are of those energies' mean size.", "method": "Plane-wave PAW DFT. rev-vdW-DF2 made the structures and vibrations, from starts that learned potentials proposed, and r²SCAN+rVV10, optB88-vdW and RPBE are single points on those structures. optB88-vdW is close kin to rev-vdW-DF2, so their agreement shows little, and RPBE has no dispersion, so it binds large fragments too weakly. A star marks what is adsorbed. Each fragment is alone in its cell on a clean face, where a film that grows is crowded and rough. Energies are electronic, with no zero-point energy unless they say so. The slab is Mo84, with its lowest 42 atoms held, in a cell of 1.20 nm² by 25 Å, with a dipole correction. Its k-mesh is 2×2 shifted for structures and 3×3 shifted for energies, which are extrapolated from a Gaussian smearing of 0.2 eV. Each energy had a search for lower electronic states. rev-vdW-DF2's also tested for a magnet, and the other methods have spin only where it found one. Free molecules and solids were relaxed in rev-vdW-DF2 too, in cells and meshes of their own, and each method has one cutoff for them and the slab. Atoms count as bonded within 1.22 times the sum of their covalent radii plus 0.1 Å, and hollows of different stacking aren't told apart. Wavenumbers are with the slab held still, so by the reduced mass the stretch of a bond to one of its atoms is too low, by up to about half where that atom is much the lighter.", "search": "The learned potential PET-MAD relaxed 112 starts, which were made by docking it at random sites. It then tried 64 changes to the lowest. Another learned potential relaxed 144 more starts. DFT relaxed 4 of the proposed structures.", "known_errors": ["Against 9 binding energies of H, O and small molecules on Ru, Rh and Ir, derived from measurements, the mean absolute error was 0.33 eV (29% of the mean size) in rev-vdW-DF2, 0.49 (43%) in r²SCAN+rVV10, 0.33 (29%) in optB88-vdW and 0.29 (25%) in RPBE. In rev-vdW-DF2, all of them were too strong. RPBE's error is mostly that of NH₃ and two alkanes, which it binds too weakly or not at all. In rev-vdW-DF2, 7 differences between them of over 0.2 eV (0.61 on average) were 25% off, and 100% had the right sign. So rev-vdW-DF2 missed our pass mark (0.2 eV and 25%, with differences under 50% off and 85% right in sign). Trends between faces are barely tested. No measured case had a halogen, a precursor or a large ligand, or was on Mo or a compound.", "In all 26 whole reactions that were checked against tabulated enthalpies (of metal halides, carbonyls and RuO₄), all four methods put the way from the gaseous precursor to the film too far uphill, by a mean 1.6 to 1.9 eV a molecule (47% to 57% of the mean size). Their spread doesn't show this error, and how it's shared among the steps is unknown.", "A random 75 early fragments were searched again, about three times as hard and from another seed. In rev-vdW-DF2 that found a state over 0.1 eV lower (3% of a mean formation energy) in 6 of them, by at most 0.8 eV. The larger ones among them had had about 50 to 65 starts on PET-MAD, where later ones have 112."], "first_starts_that_became_something_else_on_PET-MAD": {"MoO2* + Br*": 55}, "adsorption_energy_eV": {"reaction": "MoO2Br(g) → MoO2Br*", "unpaired_electrons_in_the_gas": 1, "rev-vdW-DF2": -7.01, "r²SCAN+rVV10": -7.53, "optB88-vdW": -6.91, "RPBE": -5.38, "range": "2.15 eV, 32% of their mean size (0.62 eV without RPBE)", "signs": "agree"}, "formation_energy_eV": {"reaction": "Mo(solid) + HBr(g) + 2 H2O(g) → MoO2Br* + 2.5 H2(g)", "rev-vdW-DF2": -5.3, "r²SCAN+rVV10": -5.66, "optB88-vdW": -5.51, "RPBE": -4.14, "range": "1.52 eV, 30% of their mean size (0.36 eV without RPBE)", "signs": "agree"}, "desorption": {"about": "Whole, by detailed balance with an ideal gas, assuming that every collision sticks with no barrier, on 15 sites a nm². It may react sooner. The adsorbate's atoms vibrate harmonically on a rigid slab, with imaginary modes and those under 50 cm⁻¹ raised to that, which understates the entropy of what is loosely bound.", "°C": [200, 300, 400], "rev-vdW-DF2_zero_point_change_on_adsorbing_eV": 0.03, "free_energy_of_adsorption_at_10_Pa_eV": {"rev-vdW-DF2": [-5.48, -5.18, -4.87], "r²SCAN+rVV10": [-6.01, -5.7, -5.39], "optB88-vdW": [-5.38, -5.07, -4.77], "RPBE": [-3.85, -3.54, -3.23]}, "log10_rate_constant_per_s": {"rev-vdW-DF2": [-54.7, -41.8, -32.8], "r²SCAN+rVV10": [-60.2, -46.4, -36.7], "optB88-vdW": [-53.6, -40.9, -32.0], "RPBE": [-37.2, -27.4, -20.5], "range": [23.0, 19.0, 16.2], "range_without_RPBE": [6.6, 5.5, 4.7]}}, "in_rev-vdW-DF2": {"bonded": "Mo to 7 Mo; Br to 1 Mo; O to 2 Mo (×2)", "bonds_to_the_slab_Å": {"Mo1–Mo(s)": [2.49, 2.74, 2.83, 2.84, 2.97, 2.97, 3.2], "Br2–Mo(s)": [2.53], "O3–Mo(s)": [2.02, 2.13], "O4–Mo(s)": [2.02, 2.13]}, "own_bonds_Å": {"Mo1–Br2": 2.75, "Mo1–O3": 2.0, "Mo1–O4": 2.0}, "bader_charge_e": -1.82, "bader_charges_e": {"Mo1": 0.82, "Br2": -0.48, "O3": -1.08, "O4": -1.08}, "work_function_eV": {"clean": 4.27, "with_it": 4.59}, "d_band_centre_of_the_bonded_atoms_when_clean_eV": -0.17, "largest_move_of_a_slab_atom_Å": 0.24, "wavenumbers_cm-1": "53 77 146 146 182 208 284 293 419 429 532 544", "poses_and_their_eV_above_it_on_the_structures_mesh": [["Mo to 7 Mo; Br to 1 Mo; O to 2 Mo (×2)", 0.0], ["Mo to 7 Mo; Br to 1 Mo; O to 1 Mo; O to 2 Mo", 0.07], ["Mo to 7 Mo; Br to 1 Mo; O to 1 Mo (×2)", 0.29], ["Mo to 7 Mo; Br to 2 Mo; O to 1 Mo; O to 2 Mo", 0.43]], "structure_Å": "Mo1 0.00 0.00 0.96; Br2 -1.43 -1.65 2.63; O3 1.43 -1.37 1.25; O4 -1.56 1.22 1.26; Mo(s) 0.09 0.10 -1.52; Mo(s) 0.97 -2.34 -0.59; Mo(s) 1.80 2.07 -0.68; Mo(s) -2.46 0.63 -0.59; Mo(s) 2.67 -0.30 0.07; Mo(s) -1.71 -1.97 0.14; Mo(s) -0.70 2.60 0.07"}, "run_times": ["a search for a fragment's poses with the learned potential PET-MAD (88 atoms): 704 s on 16 vCPUs (Intel Xeon).", "relaxations with a learned potential, and not DFT (88 atoms): 17 s on one shared H100.", "rev-vdW-DF2 relaxation of a slab, 5 runs (84 to 88 atoms): 71 to 683 s each on 16 vCPUs (AMD EPYC, Intel Xeon).", "rev-vdW-DF2 single point on a slab, with a search for lower electronic states, 4 runs (84 to 88 atoms): 55 to 929 s each on 16 vCPUs (AMD EPYC, Intel Xeon).", "r²SCAN+rVV10 single point on a slab, with a search for lower electronic states, 2 runs (84 to 88 atoms): 183 to 456 s each on 16 vCPUs (AMD EPYC, Intel Xeon).", "optB88-vdW single point on a slab, with a search for lower electronic states, 2 runs (84 to 88 atoms): 81 to 144 s each on 16 vCPUs (Intel Xeon).", "RPBE single point on a slab, with a search for lower electronic states, 2 runs (84 to 88 atoms): 92 to 168 s each on 16 vCPUs (Intel Xeon).", "rev-vdW-DF2 force constants of an adsorbate by finite differences in the DFT code (88 atoms): 398 s on 16 vCPUs (AMD EPYC)."]}